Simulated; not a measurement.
{"material": "amorphous SiO₂/largely crystalline HfO₂ with an oxide layer of 75% Sn and 25% Ti", "family": "dipole layers between amorphous silica and largely crystalline hafnia", "design": {"dopant": "Ti", "codopant": "Sn", "share": 75}, "added_cations_1e14_per_cm2": {"Sn": 5.44, "Ti": 1.81}, "method": "Learned potentials made this structure. NEP89 quenched the two films, and PET-MAD relaxed them, and then, with every mass set to 25 u, melted the middle of the stack at 5000 K, held it at 3200 K for 4.5 ps, cooled it to 1400 K in 9 ps and then to 100 K, and relaxed it. r²SCAN at 500 eV (PAW, Γ point, dipole correction) then relaxed it for up to 12 steps, towards 0.12 eV/Å. Atoms tagged 0 stayed where the potentials put them, and those tagged 2 moved as one body. The undoped stacks' and crystalline oxides' values were calculated beforehand in the DFT code, with the same PAW files. A threshold shift is the vacuum step of a blank, which is the same stack with a layer of HfO₂, less this stack's.", "check_against_measurements": "This method missed its check: for six elements, differences between mean shifts were 0.32 V off, where 0.25 was allowed and predicting no change gives 0.44. That supports a large change's direction, and not its size. The other quantities are unchecked. No measured shift was compared for Sn. Measured with Ti alone, in other stacks: about +0.25 V for 1 nm of its oxide (Maeng et al., Applied Physics Letters 96, 082905, 2010).", "limits": "There is no silicon channel, gate metal or fixed charge, and the layer was put at the interface by hand. The potentials have no explicit long-range electrostatics. PET-MAD's energies favour large dipoles more than r²SCAN's do, so it probably exaggerates differences between layers. The slab's free faces can set its gap. The melt's height is fixed by an assumed volume for each oxide, which the added thickness mostly repeats.", "note": "This is one small glass. Its step scatters from glass to glass by 0.6 to 1.2 V, depending on the layer, so only the mean of many is a prediction. A state's shares are as the DFT code divides it among the atoms, and another division would give other shares.", "zero_of_the_shifts": "The blank only adds HfO₂ to HfO₂, which should shift nothing, yet its vacuum step lies 0.26 ± 0.05 V from that of the stack with no layer, for an unknown cause. So the zero of these shifts is unsure by about that much, and those from the blank were mostly more negative than the measured ones. This layer's mean shift is negative from the blank and positive from the stack with no layer, so the calculation doesn't show which way it moves a threshold.", "threshold_shift_of_all_cells_V": {"mean": -0.177, "standard_error": 0.064, "cells": 120, "mean_from_the_stack_with_no_layer": 0.059}, "r2SCAN": {"vacuum_step_hafnia_less_silica_eV": -1.862, "slab_gap_eV": 2.951, "highest_filled_state_shares": {"O": 0.96, "Si": 0.0, "Hf": 0.03, "Sn": 0.01, "Ti": 0.0}, "lowest_empty_state_shares": {"O": 0.57, "Si": 0.02, "Hf": 0.03, "Sn": 0.36, "Ti": 0.02}, "threshold_shift_V": 0.434, "largest_force_left_eV_per_angstrom": 0.104, "dopants": {"Sn": {"effective_coordination_number": 4.97, "oxygen_bond_angstrom": 2.023, "share_of_its_oxygens_on_Si": 0.28, "share_of_its_oxygens_on_Hf": 0.64}, "Ti": {"effective_coordination_number": 4.26, "oxygen_bond_angstrom": 1.863, "share_of_its_oxygens_on_Si": 0.56, "share_of_its_oxygens_on_Hf": 0.33}}, "Si_O_Si_bridges": 42, "oxygens_on_one_Si": 13, "O_O_bonds": 0}, "structure_from_the_learned_potentials": {"cell_angstrom": [10.5, 10.5, 29.0], "elements": "O Si Si Si O O O Si O O O Si Si O Si O Si Si Si O Si O O Si O O O Si Si O O O O O Si O O Si O O Si O O O O Si O O Si O O O O Si O Si O O O Si Si O O Si O O O O O O O O O O O O O O O Hf O O O Hf O O O Hf O O Hf O Hf O O O O Hf O O O Hf O O Hf O O Hf Hf Hf O O O Hf O Hf O O O O O Hf Hf Hf Hf O O O Hf Hf O O Hf O O O Hf Hf Hf O Hf O O O Sn O O O Sn Sn O O Sn O Ti O O Sn O Sn O O Ti O O O O O", "tags": "001111000001101110010001101001100011101001111100110101001111100011011110122121111112121212212111211222211221211221212212121221111222122211212221111111111111111111111111", "positions_angstrom": [[3.377, 3.662, 5.768], [4.443, 4.417, 6.751], [7.066, 6.498, 9.003], [6.892, 2.852, 16.223], [7.735, 7.592, 12.717], [3.345, 5.498, 10.526], [4.053, 10.207, 8.216], [3.452, 9.07, 7.213], [10.32, 10.194, 5.581], [0.429, 7.787, 6.864], [9.6, 4.135, 7.079], [3.71, 8.915, 12.005], [4.695, 10.464, 9.692], [0.727, 4.237, 5.124], [7.898, 8.379, 14.153], [3.614, 0.953, 10.37], [0.897, 8.076, 11.173], [1.226, 7.245, 8.213], [0.24, 4.218, 8.198], [2.678, 4.985, 13.144], [5.361, 7.169, 6.696], [0.87, 9.965, 8.036], [9.397, 2.346, 5.09], [8.34, 8.216, 11.328], [0.844, 1.111, 9.928], [4.699, 8.564, 6.309], [8.496, 1.681, 10.73], [9.644, 3.925, 5.492], [10.428, 0.563, 8.711], [4.064, 9.953, 13.231], [8.986, 10.381, 9.109], [4.219, 6.012, 6.629], [7.773, 5.666, 7.723], [6.551, 6.678, 5.704], [2.185, 1.636, 10.718], [5.059, 3.509, 10.67], [10.192, 3.58, 9.546], [0.819, 9.331, 6.536], [9.739, 6.876, 17.934], [2.749, 7.837, 8.051], [1.814, 3.294, 5.97], [8.121, 7.353, 9.942], [5.237, 3.545, 16.419], [8.556, 7.383, 15.277], [9.038, 9.535, 14.004], [2.853, 6.08, 11.953], [6.019, 4.172, 6.359], [0.948, 5.666, 8.309], [7.794, 0.352, 10.128], [6.246, 0.518, 9.565], [9.992, 1.498, 7.458], [9.921, 8.464, 11.639], [1.41, 1.772, 5.56], [3.746, 4.04, 9.871], [2.364, 9.515, 6.085], [7.235, 5.285, 6.214], [1.32, 6.664, 11.864], [2.441, 3.163, 10.243], [0.736, 7.862, 9.604], [9.014, 3.219, 10.589], [6.411, 4.384, 10.903], [4.112, 3.984, 8.276], [5.928, 7.349, 8.224], [10.37, 1.303, 5.876], [6.136, 5.782, 10.127], [1.895, 1.532, 12.306], [1.483, 3.366, 7.568], [7.644, 9.668, 11.213], [4.644, 9.167, 10.694], [7.677, 3.901, 10.008], [6.779, 4.42, 12.457], [8.346, 4.826, 5.097], [1.347, 8.787, 17.293], [3.346, 5.263, 22.092], [10.345, 0.012, 22.089], [8.596, 1.314, 20.252], [6.845, 7.79, 21.902], [5.139, 1.257, 20.252], [3.3, 4.211, 17.916], [3.436, 7.84, 19.798], [5.241, 3.806, 19.743], [1.59, 3.964, 20.006], [8.595, 2.046, 16.121], [10.346, 3.789, 23.478], [3.673, 1.634, 18.201], [8.594, 2.495, 23.849], [10.165, 4.072, 17.84], [1.595, 1.125, 22.372], [1.606, 1.415, 20.124], [5.095, 7.747, 23.858], [3.346, 3.787, 23.475], [4.986, 6.57, 20.324], [5.097, 1.124, 22.372], [8.563, 3.888, 19.94], [0.039, 9.703, 19.332], [8.199, 1.718, 13.546], [3.344, 2.536, 21.888], [2.928, 8.019, 16.135], [4.459, 9.663, 16.49], [1.599, 4.935, 23.909], [3.345, 0.009, 22.086], [8.596, 6.381, 22.389], [1.595, 2.495, 23.843], [9.536, 3.803, 11.993], [8.517, 5.123, 18.373], [8.596, 10.192, 23.906], [10.346, 5.265, 22.096], [4.744, 5.484, 17.318], [10.345, 9.044, 23.484], [10.208, 7.789, 19.727], [10.002, 4.213, 14.727], [5.096, 2.494, 23.844], [10.338, 2.54, 21.891], [0.051, 2.713, 16.378], [5.096, 4.934, 23.908], [6.829, 2.587, 19.717], [10.337, 7.791, 21.903], [8.593, 7.748, 23.864], [3.097, 9.725, 19.156], [6.844, 2.538, 21.889], [7.308, 3.446, 17.775], [8.595, 1.128, 22.374], [6.762, 7.474, 19.762], [5.098, 6.376, 22.386], [6.847, 3.787, 23.477], [8.607, 6.454, 20.196], [4.057, 6.374, 15.698], [0.28, 1.246, 14.666], [1.534, 0.249, 18.414], [3.346, 9.043, 23.481], [6.848, 5.263, 22.094], [1.597, 10.19, 23.903], [10.454, 2.913, 19.804], [5.094, 10.19, 23.904], [1.593, 7.748, 23.856], [8.597, 4.936, 23.91], [4.988, 0.092, 18.556], [3.377, 3.058, 19.754], [6.846, 9.042, 23.484], [3.593, 7.107, 17.975], [1.596, 6.377, 22.386], [6.846, 0.01, 22.089], [3.343, 7.788, 21.901], [2.035, 9.236, 14.768], [2.13, 0.493, 13.939], [7.293, 4.039, 15.186], [1.677, 1.508, 16.81], [6.222, 1.341, 15.682], [1.241, 5.15, 14.46], [10.123, 8.088, 16.337], [3.807, 7.333, 12.393], [9.209, 9.905, 16.68], [3.392, 2.681, 16.444], [2.087, 9.137, 11.607], [9.018, 0.707, 14.738], [5.411, 8.889, 19.431], [10.219, 1.549, 18.225], [8.75, 0.097, 18.578], [1.835, 3.684, 15.626], [8.308, 3.729, 13.542], [1.148, 6.837, 15.519], [1.56, 7.078, 20.16], [5.227, 10.463, 14.987], [6.662, 6.161, 18.142], [8.194, 8.833, 19.343], [3.687, 1.372, 14.904], [6.852, 0.873, 18.342], [6.517, 9.193, 14.562]]}, "structure_after_r2SCAN": {"cell_angstrom": [10.5, 10.5, 29.0], "elements": "O Si Si Si O O O Si O O O Si Si O Si O Si Si Si O Si O O Si O O O Si Si O O O O O Si O O Si O O Si O O O O Si O O Si O O O O Si O Si O O O Si Si O O Si O O O O O O O O O O O O O O O Hf O O O Hf O O O Hf O O Hf O Hf O O O O Hf O O O Hf O O Hf O O Hf Hf Hf O O O Hf O Hf O O O O O Hf Hf Hf Hf O O O Hf Hf O O Hf O O O Hf Hf Hf O Hf O O O Sn O O O Sn Sn O O Sn O Ti O O Sn O Sn O O Ti O O O O O", "tags": "001111000001101110010001101001100011101001111100110101001111100011011110122121111112121212212111211222211221211221212212121221111222122211212221111111111111111111111111", "positions_angstrom": [[3.377, 3.662, 5.768], [4.443, 4.417, 6.751], [7.062, 6.49, 8.982], [6.564, 2.389, 16.056], [7.539, 7.383, 12.479], [3.256, 5.402, 10.459], [4.053, 10.207, 8.216], [3.452, 9.07, 7.213], [10.32, 10.194, 5.581], [0.429, 7.787, 6.864], [9.6, 4.135, 7.079], [3.665, 8.696, 11.912], [4.678, 10.362, 9.707], [0.727, 4.237, 5.124], [7.604, 7.984, 14.0], [3.598, 0.799, 10.458], [0.818, 7.968, 11.153], [1.226, 7.245, 8.213], [0.24, 4.218, 8.198], [2.481, 4.733, 12.997], [5.361, 7.169, 6.696], [0.87, 9.965, 8.036], [9.397, 2.346, 5.09], [8.295, 8.156, 11.261], [0.82, 1.076, 9.953], [4.699, 8.564, 6.309], [8.461, 1.684, 10.647], [9.644, 3.925, 5.492], [10.428, 0.563, 8.711], [4.044, 9.711, 13.127], [8.986, 10.36, 9.091], [4.219, 6.012, 6.629], [7.773, 5.666, 7.723], [6.551, 6.678, 5.704], [2.18, 1.528, 10.746], [5.072, 3.499, 10.655], [10.203, 3.595, 9.566], [0.819, 9.331, 6.536], [9.393, 6.28, 17.759], [2.749, 7.837, 8.051], [1.814, 3.294, 5.97], [8.152, 7.356, 9.843], [4.927, 3.061, 16.206], [8.331, 6.9, 14.984], [8.633, 9.232, 13.884], [2.713, 5.903, 11.891], [6.019, 4.172, 6.359], [0.948, 5.666, 8.309], [7.784, 0.319, 10.1], [6.214, 0.443, 9.593], [9.992, 1.498, 7.458], [9.863, 8.364, 11.671], [1.41, 1.772, 5.56], [3.74, 3.964, 9.854], [2.364, 9.515, 6.085], [7.235, 5.285, 6.214], [1.211, 6.527, 11.77], [2.484, 3.03, 10.246], [0.679, 7.867, 9.578], [9.009, 3.213, 10.583], [6.396, 4.41, 10.898], [4.112, 3.984, 8.276], [5.928, 7.349, 8.224], [10.37, 1.303, 5.876], [6.128, 5.805, 10.127], [1.835, 1.395, 12.325], [1.483, 3.366, 7.568], [7.66, 9.638, 11.192], [4.589, 8.987, 10.605], [7.691, 3.95, 10.037], [6.724, 4.441, 12.465], [8.346, 4.826, 5.097], [1.031, 8.344, 16.988], [2.955, 4.562, 21.929], [9.954, -0.689, 21.926], [8.22, 0.634, 20.103], [6.453, 7.089, 21.739], [4.762, 0.578, 20.11], [3.04, 3.682, 17.814], [3.053, 7.216, 19.628], [4.905, 3.136, 19.709], [1.239, 3.294, 19.863], [8.347, 1.601, 15.926], [9.955, 3.088, 23.315], [3.393, 1.066, 18.056], [8.203, 1.794, 23.686], [9.828, 3.502, 17.77], [1.204, 0.425, 22.209], [1.216, 0.745, 19.978], [4.703, 7.047, 23.694], [2.955, 3.086, 23.312], [4.59, 5.918, 20.144], [4.706, 0.424, 22.209], [8.182, 3.218, 19.801], [-0.3, 9.03, 19.131], [7.993, 1.532, 13.309], [2.953, 1.835, 21.725], [2.643, 7.554, 15.914], [4.177, 9.144, 16.358], [1.208, 4.234, 23.746], [2.954, -0.692, 21.923], [8.204, 5.68, 22.226], [1.203, 1.794, 23.68], [9.482, 3.714, 12.042], [8.133, 4.484, 18.246], [8.204, 9.491, 23.743], [9.955, 4.564, 21.933], [4.401, 4.998, 17.099], [9.953, 8.344, 23.321], [9.818, 7.146, 19.586], [9.786, 3.844, 14.732], [4.704, 1.793, 23.681], [9.947, 1.839, 21.728], [-0.224, 2.25, 16.26], [4.705, 4.233, 23.744], [6.463, 1.914, 19.578], [9.945, 7.091, 21.74], [8.202, 7.048, 23.701], [2.718, 9.111, 18.986], [6.453, 1.837, 21.726], [6.944, 2.814, 17.65], [8.204, 0.427, 22.211], [6.371, 6.843, 19.613], [4.706, 5.676, 22.222], [6.456, 3.086, 23.314], [8.218, 5.783, 20.021], [3.708, 5.87, 15.478], [0.041, 0.805, 14.5], [1.164, -0.352, 18.233], [2.954, 8.342, 23.318], [6.456, 4.562, 21.931], [1.205, 9.489, 23.74], [10.09, 2.26, 19.665], [4.703, 9.489, 23.741], [1.202, 7.048, 23.693], [8.206, 4.235, 23.747], [4.617, -0.554, 18.392], [3.052, 2.42, 19.642], [6.454, 8.342, 23.32], [3.232, 6.579, 17.766], [1.204, 5.677, 22.223], [6.455, -0.691, 21.926], [2.952, 7.087, 21.738], [1.936, 8.796, 14.481], [1.894, 0.113, 13.792], [7.063, 3.66, 15.164], [1.359, 1.065, 16.745], [6.008, 0.878, 15.481], [1.051, 4.688, 14.319], [9.786, 7.531, 16.206], [3.705, 7.126, 12.339], [8.828, 9.275, 16.574], [3.1, 2.182, 16.363], [2.032, 9.006, 11.6], [8.727, 0.43, 14.467], [5.029, 8.25, 19.291], [9.837, 0.933, 18.066], [8.384, -0.553, 18.427], [1.601, 3.192, 15.46], [8.131, 3.532, 13.514], [0.862, 6.394, 15.318], [1.18, 6.436, 19.972], [4.968, 9.989, 14.858], [6.297, 5.574, 17.953], [7.835, 8.198, 19.264], [3.408, 0.877, 14.872], [6.484, 0.214, 18.18], [6.186, 8.638, 14.488]]}, "run_times": ["melt and quench of 2 cells with the learned potential PET-MAD, 64 runs (168 atoms): 2,033 to 5,583 s each on 4 vCPUs (AMD EPYC, Intel Xeon).", "r²SCAN relaxation, 127 runs (168 atoms): 109 to 1,089 s each on 16 vCPUs (AMD EPYC, Intel Xeon).", "HSE06 single point, 3 runs (168 atoms): 490 to 1,494 s each on 16 vCPUs (AMD EPYC, Intel Xeon)."]}